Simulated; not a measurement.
{"formula": "Na4Sn3F10", "space_group": "C2/c", "property": "Mössbauer parameters", "of": {"nucleus": "119Sn"}, "method": {"name": "r²SCAN", "program": "dft", "known_error": "In our tests its isomer shifts missed 27 measured ones by 0.12 mm/s on average, and its splittings were typically a quarter off, and too large for tin(II)."}, "notes": ["The parameters are for atoms at rest. Velocities are for the γ ray of 23.87 keV. The splitting has the sign of eQVzz, for the excited level's tabulated quadrupole moment Q of −132 mb (Stone, IAEA, INDC(NDS)-0833, 2021). A site's number counts its element's sites in the structure's order.", "The isomer shift is against CaSnO₃ or SnO₂, from the density at the nucleus by a straight line that is fitted to the measured shifts of 27 sites. How well it ranks similar crystals hasn't been tested.", "Spin–orbit coupling is left out, which can move the gradients at and beside Sn. In our tests it moved some heavy elements' by next to nothing, and Bi's in Bi₂Se₃ by over half.", "The remaining notes are on the crystal's structure and ground state.", "The gap of a halide in r²SCAN is typically 25 to 35% too narrow, by our tests."], "caution": "The crystal's structure or ground state is in some doubt; see the notes after the results.", "values": {"sites": {"Sn1": {"isomer_shift_mm_per_s": 3.02, "quadrupole_splitting_mm_per_s": 2.3, "Vzz_1e21_V_per_m2": -27.7, "asymmetry": 0.16, "Vzz_axis": "along b"}, "Sn2": {"isomer_shift_mm_per_s": 3.0, "quadrupole_splitting_mm_per_s": 2.17, "Vzz_1e21_V_per_m2": -26.2, "asymmetry": 0.06, "Vzz_axis": "at 42° to its shortest bond (to F)"}}, "mean_isomer_shift_mm_per_s": 3.01}, "structure": {"cell": {"a": 12.001, "b": 18.049, "c": 5.403, "beta": 91.77}, "sites": [["Na", "4e", 0, 0.0471, 0.25], ["Na", "4e", 0, 0.8442, 0.25], ["Na", "8f", 0.1713, 0.2291, 0.2498], ["Sn", "4e", 0, 0.657, 0.25], ["Sn", "8f", 0.2488, 0.0809, 0.8347], ["F", "8f", 0.036, 0.2587, 0.515], ["F", "8f", 0.1045, 0.0491, 0.614], ["F", "8f", 0.122, 0.122, 0.0499], ["F", "8f", 0.1693, 0.3195, 0.9349], ["F", "8f", 0.2328, 0.1703, 0.6075]], "relaxed_in": "r²SCAN", "starting_structure": "a measured one from the Crystallography Open Database"}, "ground_state": {"method": "r²SCAN", "program": "dft", "energy_above_hull_meV_per_atom": 0, "magnetic_order": "none"}, "notes_on_the_results": {"notes": ["By Löwdin's projections, Sn1's valence shell holds 1.69 s and 1.21 p electrons, of which the p orbital along the axis of Vzz holds 0.60 electrons, and the two across it 0.30 each on average; Sn2's valence shell holds 1.67 s and 1.24 p electrons, of which the p orbital along the axis of Vzz holds 0.61 electrons, and the two across it 0.32 each on average. These counts move charge from anions to cations, so they compare only between sites with like neighbours, and to about 0.03 electron. In our tests such counts followed large changes of a gradient, but not always those of about 10%. In a few test crystals an s electron was worth about +3.6 mm/s of shift, and a p electron −0.4.", "The remaining notes are on the crystal's structure and ground state.", "Its volume ends 5% smaller than in the measured structure from which it began, which is beyond the usual error."]}, "run_times": {"this_property": ["r²SCAN single point with electric field gradients (34 atoms, 72 k-points): 21 s on 16 vCPUs (AMD EPYC).", "r²SCAN single point (34 atoms, 72 k-points): 26 s on 16 vCPUs (AMD EPYC).", "Together these used 13 vCPU-minutes."]}}